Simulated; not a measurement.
{"step": "(MeCp)* → cyclo[C(CH2)CHCHCHCH]* + H*", "abbreviations": {"MeCp": "methylcyclopentadienyl, C6H7"}, "face": "HfN(100)", "about": "Part of a network of reactions for the thermal atomic layer deposition of HfN on itself. The slab was cut from the crystal at rev-vdW-DF2's lattice (a = 4.529 Å), and is 6.9 Å thick, with its lowest 50% of atoms held and Hf and N outermost. In rev-vdW-DF2 it had the lowest surface energy of 6 endings with the film's own formula, of 6 low-index faces that aren't polar, each in its smallest cell. In rev-vdW-DF2's tests of this slab with Cl, CO and an adatom, a finer k-mesh than the energies' moved an energy of adsorption by up to 0.02 eV (1.1%), a wider cell (where the site was the same) by 0.01 eV (0.6%), and more held layers by 0.07 eV (3.0%), where the percentages are of those energies' mean size. Its low work function can bring the program's warning of density in the vacuum, but 7.5 Å more vacuum moved the energies of NH₃, NH₂ and Br by at most 0.001 eV (0.1% of their binding). Vibrations are taken on a rigid slab, so by the reduced mass the stretch of a bond to one of its N, other than H's, can be a quarter or more too low.", "method": "Plane-wave PAW DFT in our DFT code. rev-vdW-DF2 made the structures and vibrations, from starts that learned potentials proposed, and r²SCAN+rVV10, optB88-vdW and RPBE are single points on those structures. optB88-vdW is close kin to rev-vdW-DF2, so their agreement shows little, and RPBE has no dispersion, so it binds large fragments too weakly. A star marks what is adsorbed. Each fragment is alone in its cell on a clean face, where a film that grows is crowded and rough. Energies are electronic, with no zero-point energy unless they say so. The slab is Hf40N40, with its lowest 40 atoms held, in a cell of 1.03 nm² by 25 Å, with a dipole correction. Its k-mesh is 2×2 shifted for structures and 3×3 for energies, which are extrapolated from a Gaussian smearing of 0.2 eV. Each energy had a search for lower electronic states. rev-vdW-DF2's also tested for a magnet, and the other methods have spin only where it found one. Wavenumbers are with the slab held still, so by the reduced mass the stretch of a bond to one of its atoms is too low, by up to about half where that atom is much the lighter. Reactants and products are each at their lowest found, and apart, from runs that aren't among those timed here. Atoms count as bonded within 1.22 times the sum of their covalent radii plus 0.1 Å, and hollows of different stacking aren't told apart.", "search": "The learned potential PET-MAD began 18 scans and 40 guesses with the bonds half made, and refined the lowest, which it also tried at 24 other places. Another learned potential climbed from 32 copies of the lowest tops. DFT tried 3 of the lowest paths, and a lower one may exist. Moves between sites and conformers are taken to be faster than the step. One calculator jumped between all these structures, which is the likely cause of any warning on its trajectory's energy.", "known_errors": ["Against 15 barriers of small molecules on Ru, Rh, Ir and NiAl, derived from measurements (three are those of functionals that match molecular beams, one of them RPBE), the mean absolute error was 0.41 eV (46% of the mean size) in rev-vdW-DF2, 0.50 (55%) in r²SCAN+rVV10, 0.35 (39%) in optB88-vdW and 0.16 (18%) in RPBE. On average rev-vdW-DF2 put the 7 from the gas 0.56 eV (77%) too low, the 5 splittings on the surface 0.29 eV (31%) too low and the 3 recombinations 0.28 eV (22%) too high. In rev-vdW-DF2, 29 differences between them of over 0.2 eV (0.87 on average) were 58% off, and 86% had the right sign. So rev-vdW-DF2 missed our pass mark (0.2 eV and 25%, with differences under 50% off and 85% right in sign). RPBE met it. Trends between faces are barely tested. No measured case had a halogen, a precursor or a large ligand, or was on Mo or a silicide.", "A random 162 steps were searched again on PET-MAD alone, about three times as hard and from another seed. In rev-vdW-DF2 its top was over 0.1 eV lower (about 14% of a typical barrier) in 24, and that much higher in 11. Only 10 of the lower ones were converged saddles that lead to the products, and those were at most 0.5 eV lower.", "As a test of the program alone, VASP made r²SCAN+rVV10 single points on the same structures for 1099 steps of smaller fragments without spin. Its barriers differed from our DFT code's by a mean 0.004 eV (0.6% of their mean size), and by at most 0.03."], "outcome": "The top is a saddle that was converged on DFT's forces, with a negative curvature along its mode. DFT relaxations from its two sides gave the structures before and after it. Those could stop at 0.05 eV/Å, so either may be a shelf and no true minimum.", "top_above_the_reactants_eV": {"rev-vdW-DF2": 1.12, "r²SCAN+rVV10": 1.06, "optB88-vdW": 1.11, "RPBE": 1.29, "range": "0.23 eV, 20% of their mean size (0.06 eV without RPBE)"}, "reaction_energy_eV": {"rev-vdW-DF2": -0.34, "r²SCAN+rVV10": -0.68, "optB88-vdW": -0.49, "RPBE": -0.34, "range": "0.34 eV, 74% of their mean size (0.34 eV without RPBE)", "signs": "agree"}, "rates": {"about": "By transition-state theory, at kT/h over the highest in free energy of the top and the two sides, with no tunnelling, diffusion or count of equivalent paths. Where two fragments meet, a constant is per site, and is to be multiplied by both coverages. The adsorbate's atoms vibrate harmonically on a rigid slab, with imaginary modes and those under 50 cm⁻¹ raised to that, which understates the entropy of what is loosely bound.", "°C": [200, 300, 400], "forward": {"rev-vdW-DF2_zero_point_change_to_the_top_eV": -0.17, "rev-vdW-DF2_prefactor_over_the_top_at_300_°C_per_s": "1.2e+12", "log10_rate_constant_per_s": {"rev-vdW-DF2": [2.0, 3.8, 5.0], "r²SCAN+rVV10": [2.6, 4.3, 5.5], "optB88-vdW": [2.1, 3.9, 5.1], "RPBE": [0.1, 2.2, 3.7], "range": [2.5, 2.1, 1.8], "range_without_RPBE": [0.6, 0.5, 0.5]}}, "backward": {"rev-vdW-DF2_zero_point_change_to_the_top_eV": 0.0, "rev-vdW-DF2_prefactor_over_the_top_at_300_°C_per_s": "9.3e+12", "log10_rate_constant_per_s": {"rev-vdW-DF2": [-2.7, 0.1, 2.0], "r²SCAN+rVV10": [-5.6, -2.4, -0.1], "optB88-vdW": [-4.1, -1.1, 1.0], "RPBE": [-4.5, -1.4, 0.7], "range": [2.9, 2.5, 2.1], "range_without_RPBE": [2.9, 2.5, 2.1]}}}, "in_rev-vdW-DF2": {"apart": {"(MeCp)*": "C to 1 Hf (×2)", "cyclo[C(CH2)CHCHCHCH]*": "C to 1 Hf (×6)", "H*": "H to 1 Hf"}, "along_the_path": {"before": {"eV_against_the_top_on_the_structures_mesh": -1.06, "parting_C1–H3_Å": 1.11, "bonded": "C to 1 Hf (×3)"}, "top": {"eV_against_the_top_on_the_structures_mesh": 0.0, "parting_C1–H3_Å": 1.63, "bonded": "C to 1 Hf (×4); H to 1 Hf"}, "after": {"eV_against_the_top_on_the_structures_mesh": -1.47, "parting_C1–H3_Å": 3.4, "bonded": "C to 1 Hf (×6); H to 1 Hf"}}, "at_the_top": {"bonds_to_the_slab_Å": {"C1–Hf(s)": [2.56], "H3–Hf(s)": [1.97], "C6–Hf(s)": [2.71], "C8–Hf(s)": [2.7], "C12–Hf(s)": [2.69]}, "own_bonds_Å": {"C1–C5": 1.46, "C5–C6": 1.44, "C6–C8": 1.45, "C8–C10": 1.4, "C5–C12": 1.44, "C10–C12": 1.44}, "bader_charge_e": -1.19, "bader_charges_e": {"C1": -0.21, "C5": -0.05, "C6": -0.23, "C8": -0.18, "C10": -0.12, "C12": -0.23}, "work_function_eV": {"clean": 2.87, "with_it": 3.13}, "d_band_centre_of_the_bonded_atoms_when_clean_eV": 1.44, "largest_move_of_a_slab_atom_Å": 0.22, "wavenumbers_cm-1": "1033i 68 79 84 194 241 261 310 344 558 578 589 611 652 681 699 809 834 894 909 974 978 1011 1042 1059 1181 1205 1294 1354 1370 1406 1413 1421 2982 3024 3042 3053 3087 3110", "structure_Å": "C1 0.00 0.00 2.61; H2 0.66 -0.63 3.21; H3 0.19 -1.21 1.54; H4 -1.04 -0.10 2.94; C5 0.47 1.37 2.50; C6 1.85 1.79 2.43; H7 2.68 1.16 2.79; C8 1.87 3.24 2.48; H9 2.75 3.85 2.66; C10 0.54 3.69 2.50; H11 0.23 4.73 2.63; C12 -0.34 2.56 2.45; H13 -1.39 2.58 2.78; Hf(s) -0.24 0.01 0.06; Hf(s) 2.73 1.14 -0.04; Hf(s) 1.76 4.17 -0.06; Hf(s) -1.23 3.09 -0.03"}}, "run_times": ["a search for a fragment's poses with the learned potential PET-MAD (93 atoms): 694 s on 16 vCPUs (AMD EPYC).", "a search for a step's saddles with the learned potential PET-MAD (93 atoms): 688 s on 16 vCPUs (AMD EPYC).", "rev-vdW-DF2 search for a saddle and its ends in our DFT code, with the learned potential PET-MAD choosing the steps (93 atoms): 2,910 s on 16 vCPUs (Intel Xeon).", "rev-vdW-DF2 relaxation of a slab in our DFT code (80 atoms): 41 s on 16 vCPUs (AMD EPYC).", "rev-vdW-DF2 single point on a slab in our DFT code, with a search for lower electronic states, 3 runs (80 to 93 atoms): 50 to 641 s each on 16 vCPUs (AMD EPYC, Intel Xeon).", "r²SCAN+rVV10 single point on a slab in our DFT code, with a search for lower electronic states, 2 runs (80 to 93 atoms): 185 to 186 s each on 16 vCPUs (AMD EPYC).", "optB88-vdW single point on a slab in our DFT code, with a search for lower electronic states, 2 runs (80 to 93 atoms): 68 to 127 s each on 16 vCPUs (AMD EPYC, Intel Xeon).", "RPBE single point on a slab in our DFT code, with a search for lower electronic states, 2 runs (80 to 93 atoms): 60 to 255 s each on 16 vCPUs (AMD EPYC, Intel Xeon).", "searches for saddles and their ends with a learned potential, and not DFT (93 atoms): 13 s on one shared H100.", "rev-vdW-DF2 force constants of an adsorbate by finite differences in our DFT code, 3 runs (93 atoms): 564 to 1,057 s each on 16 vCPUs (AMD EPYC, Intel Xeon)."]}